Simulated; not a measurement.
{"formula": "BiB3O6", "space_group": "P2_1/c", "property": "point defect", "of": {"defect": "C on O's site", "site": ["O", "4e", 0.2288, 0.5795, 0.9389]}, "method": {"name": "r²SCAN supercell at one k-point, searched from several starting structures in PBEsol, relaxed in VASP, given its energies by single points in our DFT code, corrected for its size, and set against HSE06's band edges", "program": "VASP 6.6.1 for the supercells' structures, with our DFT code for their energies, our DFT code for the band edges and the permittivity, and pydefect 0.10.1 for the correction", "known_error": "Twenty-four acceptors' levels were 0.26 eV from measured ones on average, and mostly too deep; formation energies were 0.5 eV off for Schottky and Frenkel pairs, nearly all in halides, and a like calculation of neutral oxygen vacancies was 0.8 eV off. All those tests but the oxygen vacancies' had VASP's energies for the supercells, and not our DFT code's. The cells weren't relaxed again in our DFT code, which would usually change the energies only slightly. A capture's relaxation and emission peak are more sensitive to that."}, "notes": ["Its structure at a charge of +2 isn't described here, and may differ by bonds that are broken or made. No charge more positive than +4 was calculated, though it may reach one, so a level may be missing, and the formation energy too high. Only the nearest neighbours are listed, so longer bonds may be left out. In such a compound of Bi, HSE06's gap may be too wide as well as too narrow, and the levels' depths err with it. The edges' error also passes into the formation energies of charged states, and of those with a shallow or localised carrier.", "The remaining notes are on the crystal's structure and ground state.", "With spin–orbit coupling a gap in r²SCAN is usually too narrow, so it needn't be nearer the real one than the gap without."], "caution": "Some of these results are doubtful; see the notes after them.", "structure": {"cell": {"a": 4.263, "b": 11.713, "c": 7.278, "beta": 91.02}, "sites": [["Bi", "4e", 0.1609, 0.1149, 0.3695], ["B", "4e", 0.2, 0.0926, 0.8687], ["B", "4e", 0.3105, 0.6253, 0.4348], ["B", "4e", 0.319, 0.6614, 0.7941], ["O", "4e", 0.1481, 0.6266, 0.6173], ["O", "4e", 0.1929, 0.5296, 0.3215], ["O", "4e", 0.2117, 0.7223, 0.3246], ["O", "4e", 0.2288, 0.5795, 0.9389], ["O", "4e", 0.3441, 0.1581, 0.7258], ["O", "4e", 0.3559, 0.1162, 0.0411]], "relaxed_in": "r²SCAN", "starting_structure": "a calculated one from the Materials Project"}, "values": {"host_band_gap_eV": 4.93, "stable_charges": null, "transition_levels": [{"charges": "+4/+3", "above_valence_band_eV": null, "below_conduction_band_eV": null}, {"charges": "+3/+2", "above_valence_band_eV": null, "below_conduction_band_eV": null}, {"charges": "+2/-1", "above_valence_band_eV": null, "below_conduction_band_eV": null}, {"charges": "-1/-2", "above_valence_band_eV": 2.83, "below_conduction_band_eV": 2.11}], "formation_energy_with_fermi_level_at_valence_band_top_eV": {"+4": null, "+3": -2.12, "+2": null, "0": 5.15, "-1": 7.35, "-2": 10.18}, "formation_energy_with_fermi_level_in_mid_gap_eV": null, "growth_for_these_energies": {"favours_the_defect": "most", "chemical_potentials_from_elements_at_0_K_eV": {"C": 0.0, "O": -2.63}, "in_equilibrium_with": ["elemental Bi", "elemental C", "solid B₂O₃ from the Materials Project"]}, "unpaired_electrons": {"+4": 0, "+3": 1, "+2": 0, "-1": 1, "-2": 0}}, "ground_state": {"method": "r²SCAN", "program": "our DFT code", "energy_above_hull_meV_per_atom": 0, "magnetic_order": "none"}, "notes_on_the_results": {"notes": ["Charges from +4 to −2 were calculated, in a supercell of 120 atoms whose images lie 8.5 Å apart. There, at one mean-value k-point, away from Γ, VASP relaxed 25 defect structures with PBEsol, and then, with r²SCAN, the best at each charge that the defect held. A relaxation stops, often at its first step in the second functional, once it is predicted to gain under 4 meV more in the first or 8 meV in the second, and that gain is counted. One that runs out of steps may have up to 50 meV left. The size correction (after Kumagai and Oba) uses a static permittivity of 11 to 26 by axis. Of three sites it is on the one that is lowest at a charge of −2, by 0.46 and 0.53 eV in PBEsol. Its other charges were started only there, and on another site its levels may differ. Of the six sites that O has, only three were calculated.", "Aligned by the mean electrostatic potential, HSE06's valence-band top lies 0.72 eV below r²SCAN's, and its conduction-band bottom 0.23 eV above r²SCAN's, whose gap is 3.98 eV with the supercell's settings. These values leave out spin–orbit coupling, which narrows the ground state's gap by 0.54 eV. Unless it is said below, a deep level stays put while those edges move, so its depth changes by that edge's shift.", "The formation energies and levels are from single points in our DFT code with r²SCAN, at the same k-point, on the structures that VASP relaxed: the perfect cell's and the defect's at charges of +4, +3, +2, +1, 0, −1 and −2, and also as the trapped hole distorts it. The elements' energies are our DFT code's too, as the chemical potentials are. The structures, the spins, the orbitals that decide which states count and the relaxation that follows a capture are VASP's. So are r²SCAN's own gap and band edges above, and the energy by which the perfect crystal traps a carrier, which therefore compares only roughly with the energies here.", "At a charge of −2, it has 1 B at 1.57 Å and 3 Bi at 2.19 to 2.35 Å, where O had 1 B at 1.48 Å and 2 Bi at 2.23 to 2.35 Å. At a charge of −1, with one unpaired electron and 60% of the atoms' spin on one C, it has 1 B at 1.57 Å and 2 Bi at 2.21 to 2.25 Å, where O had 1 B at 1.48 Å and 2 Bi at 2.23 to 2.35 Å. At a charge of +3, with one unpaired electron and 43% of the atoms' spin on one C, it has 2 O at 1.37 to 1.42 Å and 1 Bi at 2.25 Å, where O had 1 B at 1.48 Å and 1 Bi at 2.23 Å (of which 1 B is now 3.63 Å away), and lies 1.8 Å off the site, and one Bi atom has moved 0.8 Å off its site. At a charge of +4, it has 2 O at 1.25 to 1.36 Å, where O had 1 B at 1.48 Å and 1 Bi at 2.23 Å (of which 1 Bi is now 3.77 Å away and 1 B is now 2.47 Å away), and lies 1.4 Å off the site, and one O atom has moved 1.7 Å towards the defect's site.", "The closed shell at a charge of +2 came out unstable beside a stable open one, from whose structure it wasn't started. So a lower form or spin of it may have been missed, and its energy and levels aren't settled. That charge may be the lowest in mid-gap, so the energy there isn't settled.", "These numbers aren't settled, and are only for information. The charges that came out stable are +4, +3, −1 and −2. With the Fermi level at the valence-band top, the formation energy came out at 0.56 eV at a charge of +2. Counted from the valence-band top, the runs put the level (+3/−1) at 2.37 eV.", "With the Fermi level at the valence-band top, the formation energy is 3.86 eV at a charge of +1. By these runs that charge is never stable.", "O₂ is taken as no richer than at 1000 K and 1 bar, and all else is at 0 K. With the Fermi level near enough to the valence-band top its energy is below zero, so it would form until it had pushed the Fermi level back.", "Another form of this crystal is 4 meV per atom lower, so this one may be unstable to a distortion that this supercell can't hold.", "At one or more charges, the potentials at the distant atoms, on which the correction for the supercell's size is aligned, disagree among themselves. So that correction is unusually uncertain there, and the values that it's likeliest to spoil aren't given.", "The remaining notes are on the crystal's structure and ground state.", "Without spin–orbit coupling, a wide gap in r²SCAN of an oxide of Bi is typically within about 10% of the measured edge of absorption."]}, "run_times": {"this_property": ["Our DFT code, r²SCAN single point, 10 runs: from 19 s (40 atoms, 24 k-points) to 1.8 min (120 atoms, 1 k-point, spin-polarised, charged cell) on 4 vCPUs, summing to 8.5 min.", "Our DFT code, HSE06 single point with band energies (40 atoms, 20 k-points, bands at 4 k-points): 2.9 min on 16 vCPUs (AMD EPYC).", "Our DFT code, r²SCAN single point with band energies (40 atoms, 56 k-points, bands at 4 k-points): 15 s on 16 vCPUs (AMD EPYC).", "Our DFT code, r²SCAN DFPT Γ-point phonons, permittivity and Born charges with their ground state (40 atoms, 24 k-points, further k-points of its own for the field's response): 87 s on 16 vCPUs (AMD EPYC).", "pydefect, finite-size charge corrections, 40 runs: 2 to 14 s each on 4 vCPUs, summing to 2.5 min.", "Our DFT code, r²SCAN single point with band energies (40 atoms, 56 k-points, bands at 13 k-points): 41 s on 4 vCPUs (Intel Xeon).", "Its runs, timed or not, include those on the perfect crystal, and any on an element, but not those behind its hull of competing phases."]}}